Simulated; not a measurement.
{"formula": "CaAc2TlN", "space_group": "P4/mmm", "property": "plasma frequency and Fermi velocity", "method": {"name": "r²SCAN+rVV10", "program": "The DFT code and BoltzTraP2 26.3.1", "known_error": "In our tests on 28 metals, its plasma frequencies missed the measured ones by 13% in the median and were mostly too high, most of all in the magnets Fe and FeSn, at 1.7 and 2.6 times the measured."}, "notes": ["BoltzTraP2 interpolated the bands from 900 irreducible k-points. The sums over the Fermi surface are at 300 K, without spin–orbit coupling. The plasma frequency is Drude's, unscreened. All electrons are taken to have one mean free path λ, which isn't calculated. Correlations that make electrons heavier are left out."], "caution": "Some of these results are doubtful; see the notes after them.", "structure": {"cell": {"a": 5.332, "c": 4.956}, "sites": [["Ca", "1a", 0, 0, 0], ["Ac", "2e", 0, 0.5, 0.5], ["Tl", "1c", 0.5, 0.5, 0], ["N", "1b", 0, 0, 0.5]], "relaxed_in": "r²SCAN+rVV10", "starting_structure": "a calculated one from the Alexandria database"}, "values": {"plasma_frequency_eV": 1.47, "rms_fermi_velocity_1e5_m_per_s": 3.75, "resistivity_times_mean_free_path_1e-16_ohm_m2": 91.6, "lowest_plasma_frequency_eV": 1.41, "highest_plasma_frequency_eV": 1.5, "resistivity_times_mean_free_path_along_best_axis_1e-16_ohm_m2": 87.5, "resistivity_times_mean_free_path_along_worst_axis_1e-16_ohm_m2": 101}, "ground_state": {"method": "r²SCAN+rVV10", "program": "dft", "energy_above_hull_meV_per_atom": 0, "magnetic_order": "none"}, "notes_on_the_results": {"notes": ["The plasma frequency is 1.50 eV in the ab plane and 1.41 along c, with a root mean square of 1.47. On their own k-mesh, these sums have 0.17 states per eV and atom at the Fermi level.", "The resistivity times λ is 87.5 × 10⁻¹⁶ Ω m² in the ab plane and 101 along c, with a harmonic mean of 91.6.", "In this method it has few carriers, whose number rests on a slight overlap of the bands, so these figures are only rough.", "The remaining notes are on the crystal's structure and ground state.", "Spin–orbit coupling takes the ground state's density of states at the Fermi level from 0.18 to 0.23 per eV per atom."]}, "run_times": {"this_property": ["r²SCAN+rVV10 single point with band energies, 2 runs (5 atoms, 320 k-points): 19 s (bands at 63 k-points) and 25 s (bands at 150 k-points) on 4 vCPUs (Intel Xeon).", "r²SCAN+rVV10 single point with band energies, 5 runs (5 atoms, 320 k-points): from 15 s (bands at 320 k-points) to 31 s (bands at 900 k-points) on 16 vCPUs (Intel Xeon), summing to 1.7 min.", "BoltzTraP2, band interpolation and Boltzmann transport, 4 runs (5 atoms, 5 bands): from 3 s (343 irreducible k-points) to 7 s (900 irreducible k-points) on 4 vCPUs (AMD EPYC), summing to 19 s.", "Together these used 31 vCPU-minutes."]}}